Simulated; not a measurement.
{"formula": "BaMg2Zn", "space_group": "Cmcm", "property": "relaxed structure and formation energy", "method": {"name": "r²SCAN", "program": "dft", "known_error": "On alloys and other crystals with few anions or none in our tests, it missed measured formation enthalpies by 0.05 eV per atom and volumes by 1.5% on average. Its competing phases and elements may have used any of our builds. Put on one zero, their energies agreed within 0.13 meV per atom in nine of ten, but about one magnetic run in fifty ended in another state."}, "notes": ["A learned potential took the relaxation's first steps, and DFT finished it. No distortion of lower symmetry was looked for, except any that an order of spins or orbitals brings, so the crystal may be unstable against one.", "The hull is built from a list of measured and predicted phases of these elements, in the same method. Most of those were relaxed by a learned potential and then loosely by DFT, which in a few left the potential's cell as it was.", "The states at the Fermi level are averaged over about 0.1 eV.", "The formation energy is relative to bcc Ba, hcp Mg and hcp Zn.", "Our list of phases has no other structure of this formula, so none was compared."], "structure": {"cell": {"a": 4.611, "b": 12.392, "c": 8.292}, "sites": [["Ba", "4c", 0, 0.0409, 0.25], ["Mg", "8f", 0, 0.3234, 0.0625], ["Zn", "4c", 0, 0.7637, 0.25]], "relaxed_in": "r²SCAN", "before_relaxation": {"source": "a calculated one from the Open Quantum Materials Database", "space_group": "Cmcm", "cell": {"a": 4.642, "b": 12.112, "c": 8.356}, "sites": [["Ba", "4c", 0, 0.0454, 0.25], ["Mg", "8f", 0, 0.3307, 0.0603], ["Zn", "4c", 0, 0.7653, 0.25]]}}, "values": {"formation_energy_eV_per_atom": -0.139, "energy_above_hull_meV_per_atom": 4, "cohesive_energy_eV_per_atom": 1.87, "band_gap_eV": 0.0, "states_at_fermi_level_per_eV_per_atom": 0.61, "unenhanced_sommerfeld_coefficient_mJ_per_K2_per_mol_of_atoms": 1.45, "density_g_per_cm3": 3.52, "volume_Å3_per_atom": 29.61, "magnetic_order": "none", "dimensions_of_bonding": 3, "is_polar": false, "nearest_neighbours_Å": {"Mg–Zn": 2.81, "Ba–Zn": 3.43}, "neighbours": {"Ba": "3 Zn (1 at 3.43 and 2 at 3.60 Å), 10 Mg (2 at 3.83, 4 at 3.85 and 4 at 3.87 Å) and 2 Ba at 4.27 Å", "Mg": "3 Zn (1 at 2.81 and 2 at 2.88 Å), 3 Mg at 3.11 Å and 5 Ba (1 at 3.83, 2 at 3.85 and 2 at 3.87 Å)", "Zn": "6 Mg (2 at 2.81 and 4 at 2.88 Å) and 3 Ba (1 at 3.43 and 2 at 3.60 Å)"}, "lowest_mixture_of_other_formulas": [{"formula": "BaMg2", "space_group": "P6_3/mmc", "share_of_atoms": 0.577, "formation_energy_eV_per_atom": -0.097, "structure_is_from": "the Materials Project"}, {"formula": "BaZn5", "space_group": "Cmcm", "share_of_atoms": 0.269, "formation_energy_eV_per_atom": -0.26, "structure_is_from": "the Materials Project"}, {"formula": "BaMg9Zn2", "space_group": "I4_1/amd", "share_of_atoms": 0.154, "formation_energy_eV_per_atom": -0.113, "structure_is_from": "Alexandria"}], "energy_above_that_mixture_meV_per_atom": 4}, "notes_on_the_results": {"notes": ["The relaxed crystal is itself among the listed phases, one from OQMD.", "No moments survive from a start with parallel spins."]}, "run_times": {"relaxation_and_ground_state": ["The learned potential PET-MAD, first guess at the structure, which DFT may not use (8 atoms): 11 s on 4 vCPUs (AMD EPYC).", "r²SCAN single point, 4 runs (8 atoms): from 8 s (144 k-points, light settings) to 28 s (48 k-points, spin-polarised) on 4 vCPUs (AMD EPYC), summing to 69 s.", "r²SCAN relaxation (8 atoms, 162 k-points, 6 steps): 13 s on 16 vCPUs (AMD EPYC).", "r²SCAN single point with band energies (8 atoms, 240 k-points, bands at 168 k-points): 9 s on 16 vCPUs (AMD EPYC).", "Together these used 11 vCPU-minutes."]}}